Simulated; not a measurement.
{"material": "amorphous SiO₂/largely crystalline HfO₂ with an oxide layer of 75% Ba and 25% Ta", "family": "dipole layers between amorphous silica and largely crystalline hafnia", "design": {"dopant": "Ta", "codopant": "Ba", "share": 75}, "added_cations_1e14_per_cm2": {"Ba": 5.44, "Ta": 1.81}, "method": "Learned potentials made this structure. NEP89 quenched the two films, and PET-MAD relaxed them, and then, with every mass set to 25 u, melted the middle of the stack at 5000 K, held it at 3200 K for 4.5 ps, cooled it to 1400 K in 9 ps and then to 100 K, and relaxed it. r²SCAN at 500 eV (PAW, Γ point, dipole correction) then relaxed it for up to 12 steps, towards 0.12 eV/Å. Atoms tagged 0 stayed where the potentials put them, and those tagged 2 moved as one body. The undoped stacks' and crystalline oxides' values were calculated beforehand in the DFT code, with the same PAW files. A threshold shift is the vacuum step of a blank, which is the same stack with a layer of HfO₂, less this stack's.", "check_against_measurements": "This method missed its check: for six elements, differences between mean shifts were 0.32 V off, where 0.25 was allowed and predicting no change gives 0.44. That supports a large change's direction, and not its size. The other quantities are unchecked. No measured shift was compared for Ba.", "limits": "There is no silicon channel, gate metal or fixed charge, and the layer was put at the interface by hand. The potentials have no explicit long-range electrostatics. PET-MAD's energies favour large dipoles more than r²SCAN's do, so it probably exaggerates differences between layers. The slab's free faces can set its gap. The melt's height is fixed by an assumed volume for each oxide, which the added thickness mostly repeats.", "note": "This is one small glass. Its step scatters from glass to glass by 0.6 to 1.2 V, depending on the layer, so only the mean of many is a prediction. A state's shares are as the DFT code divides it among the atoms, and another division would give other shares.", "zero_of_the_shifts": "The blank only adds HfO₂ to HfO₂, which should shift nothing, yet its vacuum step lies 0.26 ± 0.05 V from that of the stack with no layer, for an unknown cause. So the zero of these shifts is unsure by about that much, and those from the blank were mostly more negative than the measured ones.", "threshold_shift_of_all_cells_V": {"mean": -1.09, "standard_error": 0.079, "cells": 127, "mean_from_the_stack_with_no_layer": -0.825}, "r2SCAN": {"vacuum_step_hafnia_less_silica_eV": -1.488, "slab_gap_eV": 3.766, "highest_filled_state_shares": {"Si": 0.04, "O": 0.93, "Hf": 0.0, "Ba": 0.02, "Ta": 0.0}, "lowest_empty_state_shares": {"Si": 0.0, "O": 0.36, "Hf": 0.1, "Ba": 0.03, "Ta": 0.51}, "threshold_shift_V": -0.052, "largest_force_left_eV_per_angstrom": 0.097, "dopants": {"Ba": {"effective_coordination_number": 6.13, "oxygen_bond_angstrom": 2.769, "share_of_its_oxygens_on_Si": 0.56, "share_of_its_oxygens_on_Hf": 0.41}, "Ta": {"effective_coordination_number": 4.95, "oxygen_bond_angstrom": 1.934, "share_of_its_oxygens_on_Si": 0.18, "share_of_its_oxygens_on_Hf": 0.55}}, "Si_O_Si_bridges": 45, "oxygens_on_one_Si": 7, "O_O_bonds": 0}, "structure_from_the_learned_potentials": {"cell_angstrom": [10.5, 10.5, 30.0], "elements": "Si O Si O O O O Si Si Si O Si Si O O O O O Si O O O Si Si O O Si O O Si Si O Si O O O O O Si O O Si O O O O O Si Si O O O O Si Si O O O O O O Si Si O O O O Si O Si O O O Hf Hf O Hf Hf O Hf Hf O O O O O O O O O Hf Hf Hf O O O O O O O Hf Hf Hf Hf O O O O Hf O O O Hf O O Hf O O O O O Hf O O O O O Hf O O O O Hf O Hf Hf Hf Hf O O O O O Hf Ba O O Ba Ba Ta O O Ba O O Ba Ba O O O O Ta O", "tags": "1111100100001101100111010101011000010011100001010010110000011100101110112221112112112111112221111212111212121111121222121121221211121111121112211111111111111111111", "positions_angstrom": [[6.681, 6.762, 9.878], [8.543, 9.559, 11.891], [1.738, 4.636, 10.666], [3.389, 0.582, 12.042], [7.306, 0.363, 9.932], [4.228, 0.771, 6.053], [3.615, 0.023, 8.407], [9.867, 6.471, 10.102], [8.544, 1.323, 6.169], [1.654, 8.799, 6.673], [7.317, 7.693, 6.15], [6.32, 3.353, 6.205], [6.545, 5.765, 12.685], [6.978, 3.09, 10.352], [10.498, 6.438, 8.594], [5.973, 6.022, 11.229], [8.319, 6.255, 10.423], [3.289, 8.769, 6.504], [4.272, 9.977, 7.022], [6.792, 8.342, 10.32], [2.057, 3.775, 11.942], [7.527, 6.973, 13.114], [1.027, 1.058, 5.884], [5.726, 2.914, 9.283], [3.034, 5.487, 8.07], [4.892, 1.665, 9.993], [7.544, 6.204, 6.792], [10.314, 7.905, 10.725], [8.376, 9.32, 8.033], [4.852, 1.072, 11.498], [7.033, 2.865, 11.979], [3.107, 3.1, 7.179], [0.102, 6.146, 7.014], [7.594, 2.522, 5.62], [7.888, 10.376, 5.753], [8.136, 1.95, 12.642], [9.104, 5.886, 6.486], [1.35, 9.315, 8.215], [1.751, 0.777, 11.702], [9.845, 10.435, 9.868], [0.252, 5.356, 10.937], [2.081, 4.222, 7.714], [1.308, 1.248, 7.49], [0.946, 4.78, 6.707], [2.177, 1.953, 5.106], [0.901, 9.83, 11.919], [8.712, 1.345, 7.813], [7.121, 9.696, 11.061], [7.343, 9.203, 6.753], [6.665, 4.953, 6.212], [5.491, 2.287, 12.442], [1.139, 9.95, 5.626], [5.809, 10.262, 11.869], [4.03, 5.664, 9.318], [8.544, 0.18, 8.937], [5.803, 9.532, 7.145], [6.145, 2.661, 7.683], [0.892, 7.412, 6.364], [7.179, 6.339, 8.371], [7.27, 4.313, 12.732], [1.546, 3.846, 9.225], [10.015, 9.414, 11.131], [2.012, 0.276, 8.601], [4.918, 3.121, 5.368], [2.934, 5.798, 10.562], [10.025, 1.533, 5.524], [1.793, 0.918, 10.075], [8.402, 7.398, 14.437], [4.827, 4.233, 9.407], [3.613, 2.255, 5.879], [5.022, 6.904, 9.266], [7.324, 8.031, 15.437], [2.022, 9.596, 23.045], [9.028, 7.924, 24.176], [0.289, 5.488, 22.567], [0.258, 6.158, 20.548], [9.034, 2.595, 21.932], [9.19, 2.444, 17.868], [9.038, 4.498, 23.073], [3.98, 5.607, 18.553], [5.559, 7.909, 20.486], [7.279, 6.679, 24.303], [9.0, 6.958, 18.663], [7.295, 1.048, 21.74], [5.526, 1.532, 23.75], [6.9, 5.69, 16.582], [4.635, 8.401, 14.874], [2.048, 9.647, 19.267], [2.019, 2.13, 16.005], [0.672, 3.682, 18.122], [3.769, 0.197, 23.582], [7.27, 0.196, 23.594], [5.526, 7.933, 24.169], [3.768, 8.835, 20.856], [3.771, 3.578, 21.528], [9.084, 2.088, 15.955], [0.279, 8.788, 20.802], [3.781, 9.119, 24.886], [2.12, 6.625, 18.775], [9.029, 1.528, 23.766], [0.273, 0.193, 19.848], [5.614, 6.795, 15.488], [3.776, 0.251, 19.914], [3.789, 5.491, 22.566], [3.858, 6.206, 20.599], [2.028, 1.532, 23.748], [7.278, 6.309, 20.604], [2.017, 7.025, 22.369], [7.261, 5.705, 18.461], [3.731, 1.042, 21.781], [9.108, 1.783, 19.94], [5.337, 2.5, 16.008], [2.028, 2.591, 21.94], [5.539, 4.505, 23.062], [8.816, 4.38, 18.401], [0.268, 0.194, 23.593], [5.519, 7.024, 22.363], [3.778, 6.677, 24.306], [1.624, 5.949, 13.985], [0.274, 9.114, 24.894], [8.987, 9.792, 19.318], [7.256, 0.346, 19.807], [7.268, 9.117, 24.894], [9.319, 6.057, 14.714], [2.038, 4.502, 23.064], [0.279, 6.673, 24.312], [7.292, 3.583, 21.522], [7.294, 5.489, 22.565], [0.286, 3.566, 21.532], [7.261, 8.934, 20.87], [4.052, 6.248, 16.655], [5.527, 9.597, 23.034], [5.308, 2.534, 17.939], [1.656, 8.587, 15.058], [0.107, 5.626, 18.548], [8.958, 7.904, 20.453], [5.533, 2.624, 21.945], [2.025, 7.928, 24.174], [3.369, 3.694, 18.088], [5.433, 1.757, 20.007], [0.288, 0.992, 21.752], [9.031, 7.021, 22.368], [9.022, 9.592, 23.048], [2.042, 7.789, 20.443], [3.432, 3.563, 14.184], [3.7, 1.1, 17.991], [5.297, 5.743, 13.76], [0.264, 0.347, 14.897], [6.968, 0.945, 14.962], [2.016, 2.297, 17.83], [1.094, 1.635, 12.863], [5.514, 9.793, 19.279], [3.299, 8.887, 16.926], [5.723, 4.364, 18.75], [7.229, 1.578, 18.039], [3.337, 7.848, 12.78], [10.073, 3.876, 13.169], [0.359, 1.083, 17.937], [0.574, 6.429, 16.778], [5.54, 7.045, 18.675], [2.019, 1.717, 19.931], [0.581, 7.032, 15.031], [9.681, 8.412, 14.313]]}, "structure_after_r2SCAN": {"cell_angstrom": [10.5, 10.5, 30.0], "elements": "Si O Si O O O O Si Si Si O Si Si O O O O O Si O O O Si Si O O Si O O Si Si O Si O O O O O Si O O Si O O O O O Si Si O O O O Si Si O O O O O O Si Si O O O O Si O Si O O O Hf Hf O Hf Hf O Hf Hf O O O O O O O O O Hf Hf Hf O O O O O O O Hf Hf Hf Hf O O O O Hf O O O Hf O O Hf O O O O O Hf O O O O O Hf O O O O Hf O Hf Hf Hf Hf O O O O O Hf Ba O O Ba Ba Ta O O Ba O O Ba Ba O O O O Ta O", "tags": "1111100100001101100111010101011000010011100001010010110000011100101110112221112112112111112221111212111212121111121222121121221211121111121112211111111111111111111", "positions_angstrom": [[6.709, 6.736, 9.881], [8.545, 9.518, 11.889], [1.732, 4.564, 10.659], [3.408, 0.556, 11.994], [7.294, 0.342, 9.917], [4.228, 0.771, 6.053], [3.615, 0.023, 8.407], [9.894, 6.429, 10.114], [8.544, 1.323, 6.169], [1.654, 8.799, 6.673], [7.317, 7.693, 6.15], [6.32, 3.353, 6.205], [6.633, 5.644, 12.655], [7.003, 3.069, 10.296], [10.498, 6.438, 8.594], [6.034, 5.983, 11.232], [8.336, 6.228, 10.424], [3.289, 8.769, 6.504], [4.272, 9.977, 7.022], [6.784, 8.314, 10.341], [2.096, 3.586, 11.831], [7.547, 6.837, 13.273], [1.027, 1.058, 5.884], [5.729, 2.896, 9.266], [3.034, 5.487, 8.07], [4.9, 1.639, 9.955], [7.544, 6.204, 6.792], [10.318, 7.87, 10.725], [8.376, 9.32, 8.033], [4.863, 1.046, 11.455], [7.077, 2.783, 11.908], [3.107, 3.1, 7.179], [0.102, 6.146, 7.014], [7.594, 2.522, 5.62], [7.888, 10.376, 5.753], [8.158, 1.811, 12.508], [9.104, 5.886, 6.486], [1.35, 9.315, 8.215], [1.768, 0.748, 11.67], [9.834, 10.415, 9.874], [0.268, 5.307, 10.948], [2.081, 4.222, 7.714], [1.308, 1.248, 7.49], [0.946, 4.78, 6.707], [2.177, 1.953, 5.106], [0.945, 9.792, 11.846], [8.712, 1.345, 7.813], [7.137, 9.678, 11.045], [7.343, 9.203, 6.753], [6.665, 4.953, 6.212], [5.529, 2.255, 12.37], [1.139, 9.95, 5.626], [5.81, 10.228, 11.845], [4.027, 5.631, 9.323], [8.544, 0.18, 8.937], [5.803, 9.532, 7.145], [6.145, 2.661, 7.683], [0.892, 7.412, 6.364], [7.179, 6.339, 8.371], [7.363, 4.21, 12.678], [1.522, 3.832, 9.195], [10.03, 9.38, 11.126], [2.012, 0.276, 8.601], [4.918, 3.121, 5.368], [2.939, 5.726, 10.572], [10.025, 1.533, 5.524], [1.788, 0.936, 10.055], [8.722, 7.334, 14.341], [4.83, 4.212, 9.407], [3.613, 2.255, 5.879], [5.015, 6.877, 9.32], [7.789, 8.146, 15.37], [2.416, 9.415, 22.697], [9.422, 7.744, 23.827], [0.683, 5.307, 22.219], [0.654, 5.984, 20.201], [9.425, 2.421, 21.598], [9.548, 2.315, 17.54], [9.432, 4.318, 22.725], [4.385, 5.48, 18.2], [5.952, 7.751, 20.15], [7.673, 6.499, 23.955], [9.422, 6.821, 18.302], [7.682, 0.879, 21.401], [5.921, 1.352, 23.402], [7.324, 5.663, 16.191], [5.102, 8.526, 14.663], [2.416, 9.503, 18.956], [2.377, 1.936, 15.734], [1.047, 3.544, 17.797], [4.164, 0.016, 23.234], [7.665, 0.016, 23.246], [5.92, 7.752, 23.821], [4.152, 8.669, 20.518], [4.164, 3.405, 21.186], [9.424, 2.023, 15.63], [0.652, 8.625, 20.474], [4.175, 8.938, 24.537], [2.509, 6.491, 18.451], [9.423, 1.348, 23.418], [0.637, 0.033, 19.516], [6.01, 6.872, 15.242], [4.169, 0.087, 19.584], [4.183, 5.31, 22.218], [4.274, 6.031, 20.244], [2.422, 1.352, 23.4], [7.69, 6.147, 20.246], [2.412, 6.845, 22.021], [7.666, 5.594, 18.074], [4.119, 0.874, 21.442], [9.484, 1.623, 19.61], [5.681, 2.307, 15.7], [2.421, 2.422, 21.609], [5.933, 4.324, 22.714], [9.199, 4.254, 18.013], [0.662, 0.014, 23.244], [5.913, 6.844, 22.015], [4.173, 6.497, 23.958], [1.944, 5.815, 13.619], [0.668, 8.934, 24.546], [9.37, 9.627, 18.971], [7.642, 0.186, 19.464], [7.662, 8.937, 24.546], [9.609, 5.968, 14.554], [2.432, 4.322, 22.716], [0.673, 6.493, 23.964], [7.683, 3.414, 21.177], [7.688, 5.308, 22.217], [0.678, 3.392, 21.195], [7.655, 8.775, 20.54], [4.433, 6.254, 16.358], [5.922, 9.417, 22.685], [5.688, 2.383, 17.601], [2.023, 8.422, 14.667], [0.51, 5.49, 18.189], [9.341, 7.734, 20.11], [5.928, 2.448, 21.609], [2.419, 7.747, 23.826], [3.752, 3.571, 17.729], [5.821, 1.598, 19.676], [0.672, 0.824, 21.411], [9.426, 6.841, 22.019], [9.416, 9.411, 22.7], [2.417, 7.635, 20.114], [3.608, 3.562, 14.022], [4.075, 0.95, 17.681], [5.364, 5.678, 13.681], [0.536, 0.133, 14.842], [7.159, 0.539, 14.715], [2.396, 2.159, 17.545], [1.098, 1.539, 12.864], [5.901, 9.635, 18.956], [3.529, 8.767, 16.61], [6.133, 4.241, 18.322], [7.609, 1.404, 17.708], [3.692, 7.774, 12.513], [10.099, 3.609, 13.24], [0.716, 0.932, 17.614], [1.042, 6.271, 16.416], [5.962, 6.911, 18.338], [2.399, 1.571, 19.601], [0.924, 6.88, 14.667], [10.013, 8.256, 13.944]]}, "run_times": ["melt and quench of 2 cells with the learned potential PET-MAD, 64 runs (163 atoms): 2,052 to 5,131 s each on 4 vCPUs (AMD EPYC, Intel Xeon).", "r²SCAN relaxation, 128 runs (163 atoms): 124 to 1,197 s each on 16 vCPUs (AMD EPYC, Intel Xeon).", "HSE06 single point, 4 runs (163 atoms): 412 to 1,347 s each on 16 vCPUs (AMD EPYC, Intel Xeon)."]}